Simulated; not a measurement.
{"formula": "Y2Se2S", "space_group": "C2/m", "property": "effective masses", "method": {"name": "r²SCAN+rVV10 without spin–orbit coupling or phonons, as the bare bands' conductivity masses, averaged over each edge's carriers at 300 K", "program": "The DFT code and BoltzTraP2 26.3.1", "known_error": "In our tests against HSE06 with spin–orbit coupling, r²SCAN's mean masses were 8% off for the electrons of 12 semiconductors and 13% off for the holes of nine, which were mostly too light."}, "notes": ["A carrier's mass is the harmonic mean over directions.", "The distance to the next band is the least at one k-point, among the states within 0.1 eV of the edge.", "Coordinates of k are in the reciprocal axes of the conventional cell.", "The remaining notes are on the crystal's structure and ground state.", "The gap in r²SCAN+rVV10 is typically 20 to 30% too narrow, by our tests."], "values": {"electron_mass_mₑ": 0.74, "electron_masses_by_direction_mₑ": {"at 17° from a": 0.52, "along b": 0.57, "at 17° from the normal to the ab plane": 2.7}, "electron_density_of_states_mass_mₑ": 0.9, "effective_density_of_conduction_states_at_300_K_per_cm3": 2.1e+19, "conduction_bottom_at": "zone-boundary point k = (1, 0, 0)", "distance_to_the_next_conduction_band_eV": 0.33, "hole_mass_mₑ": 1.6, "hole_masses_by_direction_mₑ": {"at 2° from the normal to the ab plane": 1.2, "along b": 1.7, "at 2° from a": 2.3}, "hole_density_of_states_mass_mₑ": 4.5, "effective_density_of_valence_states_at_300_K_per_cm3": 2.4e+20, "valence_top_at": "near k = (0.26, 0.39, −0.43)", "distance_to_the_next_valence_band_eV": 0.01}, "structure": {"cell": {"a": 12.86, "b": 5.709, "c": 8.277, "beta": 112.2}, "sites": [["Y", "4i", 0.0141, 0, 0.2811], ["Y", "4i", 0.3268, 0, 0.9033], ["Se", "4i", 0.1648, 0, 0.0754], ["Se", "4i", 0.4904, 0, 0.7583], ["S", "4i", 0.1523, 0, 0.6073]], "relaxed_in": "r²SCAN+rVV10", "starting_structure": "a calculated one from the Alexandria database"}, "ground_state": {"method": "r²SCAN+rVV10", "program": "dft", "energy_above_hull_meV_per_atom": 73, "magnetic_order": "none"}, "notes_on_the_results": {"notes": ["The valence band comes within 0.02 eV of its top at Γ too.", "The remaining notes are on the crystal's structure and ground state.", "The crystal lies 73 meV per atom above another structure of this formula, one built by analogy with a form of Sm₂Se₂S, in space group Cmcm."]}, "run_times": {"this_property": ["r²SCAN+rVV10 single point with band energies, 6 runs (10 atoms, 36 k-points): from 7 s (bands at 80 k-points) to 17 s (bands at 320 k-points) on 16 vCPUs (AMD EPYC), summing to 71 s.", "r²SCAN+rVV10 single point with band energies (10 atoms, 36 k-points, bands at 1 k-point): 9 s on 4 vCPUs (Intel Xeon).", "BoltzTraP2, band interpolation and Boltzmann transport (10 atoms, 5 bands, 667 irreducible k-points): 27 s on 4 vCPUs (AMD EPYC).", "Together these used 21 vCPU-minutes."]}}